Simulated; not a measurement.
{"formula": "Ni2SiO4", "space_group": "Fd-3m", "property": "relaxed structure and ground state", "method": {"name": "rev-vdW-DF2", "program": "VASP 6.6.1", "in_general": "The crystal is relaxed with density functional theory in VASP, a plane-wave PAW code, using rev-vdW-DF2, a nonlocal van der Waals functional, with spin. DFT starts from a learned potential's guess (PET-MAD or PET-OMat) where that lies near the starting structure, and from the starting structure too where the guess goes far. A few collinear magnetic orders are tried wherever a moment survives, and the relaxation keeps the starting symmetry unless such an order lowers it. All this is at 0 K, for perfectly ordered crystals, without zero-point energy, spin–orbit coupling or a Hubbard U. VASP gives the energies, forces and stresses, and our own optimiser moves the atoms and the cell, with the stress corrected for the finite cutoff.", "caveats": ["This functional's exchange is a GGA's, which makes a magnetic insulator's gap far too narrow, or closes it. In our test rev-vdW-DF2 gave NiCl₂ 1.0 eV, where HSE06 gave 4.2."]}, "notes": ["This functional's exchange is a GGA's, which makes a magnetic insulator's gap far too narrow, or closes it. In our test rev-vdW-DF2 gave NiCl₂ 1.0 eV, where HSE06 gave 4.2."], "structure": {"origin_choice": 2, "cell": {"a": 8.079}, "sites": [["Ni", "16c", 0, 0, 0], ["Si", "8b", 0.375, 0.375, 0.375], ["O", "32e", 0.2557, 0.2557, 0.2557]], "relaxed_in": "rev-vdW-DF2", "starting_structure": "a measured one from the Crystallography Open Database", "before_relaxation": {"space_group": "Fd-3m", "origin_choice": 2, "cell": {"a": 8.045}, "sites": [["Ni", "16c", 0, 0, 0], ["Si", "8b", 0.375, 0.375, 0.375], ["O", "32e", 0.2561, 0.2561, 0.2561]]}}, "values": {"volume_Å3_per_atom": 9.42, "density_g_per_cm3": 5.28, "formation_energy_eV_per_atom": -1.631, "band_gap_eV": 1.14, "least_direct_gap_eV": 1.2, "magnetic_order": "antiferromagnetic", "net_spin_moment_μB_per_formula_unit": 0.0, "largest_atomic_spin_moment_μB": 1.54}, "measured": ["Measured at 293 K: a = 8.045 Å (Yamanaka, Physics and Chemistry of Minerals, 1986; COD 9005817). That crystal was made under high pressure. The relaxed volume is 1.3% larger. In the measured cell, the relaxed fractional coordinates put every atom within 0.01 Å of its measured place."], "notes_on_the_results": {"notes": ["Relaxed Ni₂SiO₄: space group Fd-3m, 14 atoms in the primitive cell, 9.42 Å³ per atom, 5.28 g/cm³", "Neighbours: Ni has 6 O at 2.07 Å [NiO₆ octahedron]. Si has 4 O at 1.67 Å [SiO₄ tetrahedron]. O has 1 Si at 1.67 Å and 3 Ni at 2.07 Å. The shortest Ni–Ni distance is 2.86 Å, Ni–Si 3.35 Å and Si–Si 3.50 Å.", "Formation energy: −1.631 eV per atom, from ferromagnetic fcc Ni (space group Fm-3m), Si (space group Fd-3m) and O₂ molecules.", "Magnetism: antiferromagnetic, with no net moment. Spins are opposed in 1/3 of the Ni–Ni pairs at 2.86 Å. The spins form (100) layers 2.0 Å apart, two up and two down. The moments within atomic spheres, whose radii are about 0.4 of each atom's shortest bond and so grow with it, are Ni ±1.54; O ±0.15 and ±0.06 μB.", "This is the lowest state found from seven collinear starts. On the structure relaxed from parallel spins, rougher runs with fewer k-points give the states these energies in meV per Ni, by the share of Ni–Ni pairs that are opposed: this order (1/3 at 2.86 Å and 2/3 at 4.95 Å), −12.1; 1/4 at 2.86 Å and half at 4.95 Å, −8.7; 2/3 at 2.86 Å and 1/3 at 4.95 Å, −3.5; parallel, 0. With each relaxed and with the full k-points, this state lies 12.6 meV per Ni below parallel spins. The list leaves out further states, from +15.1 up.", "Band gap (rev-vdW-DF2): 1.14 eV, indirect. The least direct gap is 1.20 eV. That is in the zone of the magnetic cell, which is twice as large as the crystal's primitive cell and folds its bands."]}, "run_times": {"this_calculation": ["VASP, rev-vdW-DF2 single point, 6 runs (14 atoms): from 26 s (4×4×4 k-mesh, light settings) to 1.9 min (4×4×4 k-mesh, spin-polarised, light settings) on 16 vCPUs, summing to 7.2 min.", "VASP, rev-vdW-DF2 single point, 4 runs (28 atoms, spin-polarised): from 2.4 min to 6.2 min (both of those: 32 k-points, light settings) on 32 vCPUs, summing to 16 min.", "The learned potential PET-OMat, finite-difference Hessian to precondition DFT's relaxation, 2 runs: 8 s (14 atoms) and 11 s (28 atoms) on 4 vCPUs (AMD EPYC).", "VASP, rev-vdW-DF2 relaxation (14 atoms, 4×4×4 k-mesh, spin-polarised, 3 steps): 2.8 min on 16 vCPUs (AMD EPYC).", "VASP, rev-vdW-DF2 relaxation (28 atoms, 108 k-points, spin-polarised, 4 steps): 9.0 min on 32 vCPUs (AMD EPYC).", "VASP, rev-vdW-DF2 single point with band energies (28 atoms, 108 k-points, bands at 93 k-points, spin-polarised): 12 min on 32 vCPUs (AMD EPYC).", "Together these used 22 vCPU-hours."]}}